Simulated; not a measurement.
{"material": "amorphous SiO₂/largely crystalline HfO₂ with an oxide layer of 75% Ba and 25% La", "family": "dipole layers between amorphous silica and largely crystalline hafnia", "design": {"dopant": "Ba", "codopant": "La", "share": 25}, "added_cations_1e14_per_cm2": {"Ba": 5.44, "La": 1.81}, "method": "Learned potentials made this structure. NEP89 quenched the two films, and PET-MAD relaxed them, and then, with every mass set to 25 u, melted the middle of the stack at 5000 K, held it at 3200 K for 4.5 ps, cooled it to 1400 K in 9 ps and then to 100 K, and relaxed it. r²SCAN at 500 eV (PAW, Γ point, dipole correction) then relaxed it for up to 12 steps, towards 0.12 eV/Å. Atoms tagged 0 stayed where the potentials put them, and those tagged 2 moved as one body. The undoped stacks' and crystalline oxides' values were calculated beforehand in the DFT code, with the same PAW files. A threshold shift is the vacuum step of a blank, which is the same stack with a layer of HfO₂, less this stack's.", "check_against_measurements": "This method missed its check: for six elements, differences between mean shifts were 0.32 V off, where 0.25 was allowed and predicting no change gives 0.44. That supports a large change's direction, and not its size. The other quantities are unchecked. No measured shift was compared for Ba.", "limits": "There is no silicon channel, gate metal or fixed charge, and the layer was put at the interface by hand. The potentials have no explicit long-range electrostatics. PET-MAD's energies favour large dipoles more than r²SCAN's do, so it probably exaggerates differences between layers. The slab's free faces can set its gap. The melt's height is fixed by an assumed volume for each oxide, which the added thickness mostly repeats.", "note": "This is one small glass. Its step scatters from glass to glass by 0.6 to 1.2 V, depending on the layer, so only the mean of many is a prediction. A state's shares are as the DFT code divides it among the atoms, and another division would give other shares.", "zero_of_the_shifts": "The blank only adds HfO₂ to HfO₂, which should shift nothing, yet its vacuum step lies 0.26 ± 0.05 V from that of the stack with no layer, for an unknown cause. So the zero of these shifts is unsure by about that much, and those from the blank were mostly more negative than the measured ones.", "threshold_shift_of_all_cells_V": {"mean": -1.266, "standard_error": 0.076, "cells": 128, "mean_from_the_stack_with_no_layer": -1.001}, "r2SCAN": {"vacuum_step_hafnia_less_silica_eV": -0.377, "slab_gap_eV": 3.72, "highest_filled_state_shares": {"O": 0.95, "Si": 0.02, "Hf": 0.0, "Ba": 0.03, "La": 0.0}, "lowest_empty_state_shares": {"O": 0.41, "Si": 0.0, "Hf": 0.57, "Ba": 0.0, "La": 0.01}, "threshold_shift_V": -1.25, "largest_force_left_eV_per_angstrom": 0.48, "dopants": {"Ba": {"effective_coordination_number": 4.92, "oxygen_bond_angstrom": 2.673, "share_of_its_oxygens_on_Si": 0.57, "share_of_its_oxygens_on_Hf": 0.48}, "La": {"effective_coordination_number": 6.1, "oxygen_bond_angstrom": 2.442, "share_of_its_oxygens_on_Si": 0.47, "share_of_its_oxygens_on_Hf": 0.53}}, "Si_O_Si_bridges": 42, "oxygens_on_one_Si": 12, "O_O_bonds": 0}, "structure_from_the_learned_potentials": {"cell_angstrom": [10.5, 10.5, 30.0], "elements": "O O O Si O Si Si Si O O O O O O Si O Si Si O O O O O O Si O Si O O Si Si Si O Si O O O Si Si O O O O O O O O Si O O O Si O Si O O O O O O Si O Si O Si O Si O Si O Si O O O O O O O Hf O O O O O O Hf Hf Hf O Hf O Hf O O Hf O O O O O O O O O O Hf O O Hf O O O O Hf O Hf Hf O O O O Hf O Hf O O Hf O O O Hf Hf O O Hf Hf Hf Hf O Hf Hf O O Hf Ba Ba O O O La O O Ba O Ba O Ba La O Ba O", "tags": "10100011111111100111100011000101010111110011101110101110000000100111000011211211212212221111122212121121122211221111222221211221111121222221222111111111111111111", "positions_angstrom": [[4.85, 1.714, 11.043], [4.009, 0.845, 6.024], [4.407, 3.383, 15.517], [4.506, 9.771, 6.139], [3.148, 3.468, 6.491], [2.521, 4.906, 7.088], [3.511, 5.133, 10.057], [9.58, 2.888, 9.494], [4.884, 1.035, 14.031], [10.494, 5.714, 11.426], [8.434, 5.919, 15.347], [0.81, 10.43, 11.577], [2.552, 6.041, 11.027], [4.669, 7.782, 11.592], [5.16, 2.625, 14.32], [4.399, 2.02, 8.384], [7.486, 9.611, 6.33], [4.402, 0.97, 9.645], [4.218, 8.7, 14.596], [4.385, 3.431, 12.988], [7.178, 7.071, 11.091], [7.993, 0.663, 6.189], [10.472, 0.589, 6.574], [8.596, 8.468, 5.916], [3.732, 2.722, 11.727], [8.369, 4.904, 12.836], [9.773, 7.464, 6.472], [3.448, 8.718, 5.428], [9.188, 4.302, 8.601], [2.84, 9.339, 15.18], [3.411, 1.947, 7.087], [9.728, 4.42, 12.115], [0.634, 7.739, 5.582], [1.55, 1.156, 10.819], [2.069, 1.305, 7.745], [2.218, 9.973, 13.763], [1.214, 7.872, 12.582], [8.021, 8.263, 11.841], [1.154, 6.837, 11.304], [9.06, 3.362, 10.95], [2.666, 6.396, 6.38], [0.243, 10.16, 8.969], [9.129, 8.666, 10.616], [3.207, 3.627, 10.511], [2.384, 1.87, 12.06], [9.349, 5.873, 6.399], [5.469, 10.191, 9.807], [0.871, 9.488, 12.94], [1.034, 7.824, 10.047], [8.902, 1.745, 8.467], [2.868, 0.48, 10.01], [9.834, 4.478, 7.113], [5.039, 5.423, 10.506], [7.837, 6.071, 13.862], [0.562, 2.175, 9.968], [1.863, 9.152, 7.268], [10.144, 7.732, 8.049], [6.03, 9.548, 5.557], [9.42, 3.087, 6.308], [0.948, 4.583, 7.262], [9.185, 1.55, 6.867], [3.348, 5.159, 8.445], [5.642, 6.924, 10.662], [7.209, 9.273, 7.893], [2.166, 7.961, 6.154], [6.248, 6.182, 13.954], [10.278, 8.627, 9.435], [0.141, 3.538, 13.066], [1.078, 0.036, 7.629], [4.611, 9.432, 7.737], [5.838, 8.989, 8.691], [5.655, 7.423, 9.08], [1.711, 1.989, 18.229], [8.613, 7.183, 20.053], [1.839, 4.213, 24.52], [8.219, 0.544, 19.87], [5.922, 7.563, 20.882], [4.278, 0.704, 24.57], [9.265, 1.373, 17.578], [8.63, 4.575, 20.304], [1.874, 2.466, 22.563], [9.807, 10.031, 17.616], [1.838, 0.713, 24.516], [7.091, 7.708, 24.521], [0.415, 0.785, 20.985], [5.716, 4.207, 23.047], [0.468, 4.21, 23.044], [8.384, 5.956, 24.144], [0.725, 4.357, 20.934], [8.306, 2.541, 20.543], [6.507, 9.051, 18.077], [10.198, 5.984, 19.767], [5.722, 4.296, 21.007], [4.281, 4.206, 24.571], [5.715, 0.705, 23.048], [9.529, 0.709, 24.572], [8.546, 7.481, 13.193], [1.876, 9.458, 22.562], [4.715, 1.636, 18.431], [9.532, 4.208, 24.57], [7.304, 1.09, 17.261], [1.943, 5.463, 15.882], [9.847, 2.461, 22.754], [3.431, 7.447, 20.355], [3.182, 0.004, 16.266], [8.382, 9.456, 24.146], [9.852, 9.461, 22.757], [4.599, 2.456, 22.757], [5.151, 7.748, 18.905], [10.461, 7.044, 18.043], [7.126, 5.959, 22.561], [9.85, 5.958, 22.751], [4.418, 9.704, 19.312], [4.811, 2.547, 20.302], [0.663, 7.398, 20.896], [3.019, 0.532, 18.194], [8.381, 2.458, 24.147], [4.601, 9.455, 22.754], [7.127, 9.452, 22.563], [7.09, 4.21, 24.517], [1.84, 7.707, 24.514], [6.385, 0.379, 18.986], [1.877, 5.955, 22.558], [7.05, 5.92, 20.438], [6.178, 6.015, 18.66], [4.601, 5.956, 22.754], [0.465, 0.712, 23.047], [6.771, 2.655, 19.387], [5.696, 0.857, 20.963], [1.777, 8.3, 15.809], [2.912, 9.405, 20.669], [1.352, 2.399, 20.196], [9.532, 7.706, 24.567], [1.724, 5.575, 18.951], [0.468, 7.707, 23.042], [5.719, 7.705, 23.047], [3.132, 5.955, 24.143], [3.131, 2.458, 24.145], [4.281, 7.705, 24.571], [2.611, 5.615, 20.666], [3.132, 9.454, 24.145], [7.124, 2.456, 22.564], [7.088, 0.707, 24.517], [1.935, 6.757, 17.251], [6.727, 4.245, 16.623], [1.636, 3.041, 15.322], [9.775, 2.118, 15.9], [3.163, 3.724, 20.34], [9.857, 2.533, 19.226], [4.742, 9.874, 12.419], [3.835, 7.269, 17.518], [6.746, 2.789, 14.421], [6.271, 9.845, 15.621], [10.064, 9.766, 13.769], [8.816, 1.664, 13.489], [3.027, 1.081, 20.415], [9.642, 8.112, 15.765], [9.841, 9.281, 19.78], [7.118, 9.52, 12.325], [3.864, 6.104, 13.978], [1.793, 9.56, 19.104]]}, "structure_after_r2SCAN": {"cell_angstrom": [10.5, 10.5, 30.0], "elements": "O O O Si O Si Si Si O O O O O O Si O Si Si O O O O O O Si O Si O O Si Si Si O Si O O O Si Si O O O O O O O O Si O O O Si O Si O O O O O O Si O Si O Si O Si O Si O Si O O O O O O O Hf O O O O O O Hf Hf Hf O Hf O Hf O O Hf O O O O O O O O O O Hf O O Hf O O O O Hf O Hf Hf O O O O Hf O Hf O O Hf O O O Hf Hf O O Hf Hf Hf Hf O Hf Hf O O Hf Ba Ba O O O La O O Ba O Ba O Ba La O Ba O", "tags": "10100011111111100111100011000101010111110011101110101110000000100111000011211211212212221111122212121121122211221111222221211221111121222221222111111111111111111", "positions_angstrom": [[4.877, 1.725, 11.01], [4.009, 0.845, 6.024], [4.858, 3.057, 15.629], [4.506, 9.771, 6.139], [3.148, 3.468, 6.491], [2.521, 4.906, 7.088], [3.585, 5.134, 10.051], [9.596, 2.882, 9.499], [5.418, 0.87, 13.97], [10.623, 5.703, 11.372], [8.889, 5.925, 15.306], [0.852, 10.422, 11.607], [2.677, 6.098, 10.991], [4.835, 7.698, 11.606], [5.523, 2.459, 14.305], [4.399, 2.02, 8.384], [7.486, 9.611, 6.33], [4.404, 0.971, 9.637], [4.493, 8.587, 14.364], [4.459, 3.244, 13.096], [7.313, 6.949, 11.033], [7.993, 0.663, 6.189], [10.472, 0.589, 6.574], [8.596, 8.468, 5.916], [3.782, 2.695, 11.766], [8.534, 4.946, 12.83], [9.773, 7.464, 6.472], [3.448, 8.718, 5.428], [9.188, 4.302, 8.601], [3.189, 9.27, 15.03], [3.411, 1.947, 7.087], [9.86, 4.408, 12.093], [0.634, 7.739, 5.582], [1.575, 1.147, 10.831], [2.069, 1.305, 7.745], [2.458, 9.935, 13.68], [1.327, 7.879, 12.542], [8.148, 8.162, 11.771], [1.256, 6.849, 11.272], [9.122, 3.382, 10.949], [2.666, 6.396, 6.38], [0.243, 10.16, 8.969], [9.198, 8.623, 10.558], [3.26, 3.666, 10.6], [2.433, 1.846, 12.06], [9.349, 5.873, 6.399], [5.491, 10.204, 9.781], [1.041, 9.471, 12.962], [1.126, 7.831, 10.002], [8.902, 1.745, 8.467], [2.88, 0.471, 9.996], [9.834, 4.478, 7.113], [5.142, 5.37, 10.45], [8.189, 6.125, 13.888], [0.587, 2.151, 9.953], [1.863, 9.152, 7.268], [10.144, 7.732, 8.049], [6.03, 9.548, 5.557], [9.42, 3.087, 6.308], [0.948, 4.583, 7.262], [9.185, 1.55, 6.867], [3.348, 5.159, 8.445], [5.765, 6.867, 10.627], [7.209, 9.273, 7.893], [2.166, 7.961, 6.154], [6.637, 6.416, 14.139], [10.347, 8.612, 9.417], [0.308, 3.527, 12.996], [1.078, 0.036, 7.629], [4.611, 9.432, 7.737], [5.838, 8.989, 8.691], [5.655, 7.423, 9.08], [2.658, 1.901, 18.144], [9.543, 6.945, 19.93], [2.903, 3.908, 24.35], [9.07, 0.26, 19.554], [6.862, 7.294, 20.732], [5.342, 0.399, 24.4], [9.929, 1.199, 17.577], [9.567, 4.34, 20.03], [2.938, 2.162, 22.393], [10.838, 10.03, 17.53], [2.902, 0.408, 24.346], [8.155, 7.403, 24.351], [1.578, 0.368, 20.82], [6.78, 3.902, 22.877], [1.532, 3.905, 22.874], [9.448, 5.651, 23.974], [1.71, 4.112, 20.759], [8.934, 2.373, 20.32], [7.404, 8.598, 17.862], [11.108, 5.736, 19.614], [7.022, 3.78, 20.794], [5.345, 3.901, 24.401], [6.779, 0.4, 22.878], [10.593, 0.404, 24.402], [8.815, 7.494, 13.104], [2.94, 9.153, 22.392], [5.639, 1.325, 18.123], [10.596, 3.903, 24.4], [8.169, 0.45, 16.852], [2.641, 5.41, 15.718], [10.911, 2.156, 22.584], [4.343, 7.256, 20.182], [3.633, -0.07, 16.063], [9.446, 9.151, 23.976], [10.916, 9.156, 22.587], [5.663, 2.151, 22.587], [5.986, 7.459, 18.749], [11.299, 6.944, 17.966], [8.19, 5.654, 22.391], [10.914, 5.654, 22.581], [5.39, 9.475, 19.142], [5.754, 2.284, 19.946], [1.657, 7.089, 20.735], [3.852, 0.373, 17.977], [9.445, 2.153, 23.977], [5.665, 9.15, 22.584], [8.191, 9.148, 22.393], [8.154, 3.905, 24.347], [2.904, 7.402, 24.344], [7.268, -0.004, 18.626], [2.941, 5.65, 22.388], [8.003, 5.694, 20.273], [6.94, 5.688, 18.585], [5.665, 5.651, 22.584], [1.529, 0.407, 22.877], [7.803, 2.388, 18.743], [6.817, 0.77, 20.697], [2.241, 8.19, 15.737], [3.852, 9.248, 20.467], [2.241, 2.158, 20.091], [10.596, 7.401, 24.397], [2.582, 5.352, 18.716], [1.532, 7.402, 22.872], [6.783, 7.4, 22.877], [4.196, 5.65, 23.973], [4.195, 2.153, 23.975], [5.345, 7.4, 24.401], [3.506, 5.43, 20.434], [4.196, 9.15, 23.975], [8.188, 2.152, 22.394], [8.152, 0.402, 24.347], [2.718, 6.672, 17.113], [7.29, 4.036, 16.521], [2.192, 2.954, 15.438], [10.3, 2.237, 16.02], [4.239, 3.605, 20.191], [10.744, 2.18, 19.304], [4.924, 9.857, 12.35], [4.662, 7.164, 17.291], [7.042, 2.92, 14.169], [6.79, 9.084, 15.255], [10.325, 9.736, 13.92], [9.178, 1.654, 13.747], [4.052, 0.903, 20.185], [10.127, 8.065, 15.942], [10.812, 9.078, 19.627], [7.225, 9.384, 12.258], [4.259, 6.001, 13.77], [2.773, 9.318, 18.869]]}, "run_times": ["melt and quench of 2 cells with the learned potential PET-MAD, 64 runs (161 atoms): 2,527 to 5,559 s each on 4 vCPUs (AMD EPYC, Intel Xeon).", "r²SCAN relaxation, 128 runs (161 atoms): 138 to 1,475 s each on 16 vCPUs (AMD EPYC, Intel Xeon).", "HSE06 single point, 4 runs (161 atoms): 414 to 770 s each on 16 vCPUs (AMD EPYC, Intel Xeon)."]}